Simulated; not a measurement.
{"formula": "Ag2HgSiSe2S2", "space_group": "Fmm2", "property": "band gap", "method": {"name": "HSE06, without phonons or spin–orbit coupling, but for the values that name the coupling", "program": "dft", "known_error": "In our tests on 80 compounds of Cu or Ag, HSE06 missed the measured gap by 0.35 eV on average, and was usually too narrow."}, "notes": ["The change that spin–orbit coupling makes to the gap is from HSE06 made self-consistent with it.", "Coordinates of k are in the reciprocal axes of the conventional cell."], "structure": {"cell": {"a": 8.013, "b": 8.198, "c": 11.757}, "sites": [["Ag", "8b", 0.25, 0.25, 0], ["Hg", "4a", 0, 0, 0.2456], ["Si", "4a", 0, 0, 0.7285], ["Se", "8c", 0, 0.2166, 0.8525], ["S", "8d", 0.2166, 0, 0.6229]], "relaxed_in": "r²SCAN", "starting_structure": "a calculated one from the Open Quantum Materials Database"}, "values": {"band_gap_eV": 1.06, "gap_type": "indirect", "valence_top_at": "zone-boundary point k = (1, 0, 0)", "conduction_bottom_at": "Γ", "least_direct_gap_eV": 1.29, "least_direct_gap_at": "Γ", "band_gap_with_spin_orbit_eV": 1.06, "least_direct_gap_with_spin_orbit_eV": 1.27}, "ground_state": {"method": "r²SCAN", "program": "dft", "energy_above_hull_meV_per_atom": 41, "band_gap_eV": 0.44, "band_gap_with_spin_orbit_eV": 0.45, "magnetic_order": "none"}, "run_times": {"this_property": ["HSE06 single point with band energies (8 atoms, 75 k-points, bands at 3 k-points): 30 s on 16 vCPUs (AMD EPYC).", "HSE06 single point (8 atoms, 16 k-points): 6 s on 16 vCPUs (AMD EPYC).", "HSE06+SOC single point (8 atoms, 16 k-points): 33 s on 16 vCPUs (AMD EPYC).", "Together these used 18 vCPU-minutes."]}}